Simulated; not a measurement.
{"formula": "Ca5Ge3O11", "space_group": "P-1", "property": "point defect", "of": {"defect": "Cl on O's site", "site": ["O", "2i", 0.2924, 0.9941, 0.1025]}, "method": {"name": "r²SCAN supercell at one k-point, searched from several starting structures in PBEsol, relaxed in VASP, given its energies by single points in our DFT code, corrected for its size, and set against HSE06's band edges", "program": "VASP 6.6.1 for the supercells' structures, with our DFT code for their energies, our DFT code for the band edges and the permittivity, and pydefect 0.10.1 for the correction", "known_error": "Twenty donors' levels were 0.15 eV from measured ones on average, but the seven deeper than 0.1 eV were 0.4 off and the worst 1.4; formation energies were 0.5 eV off for Schottky and Frenkel pairs, nearly all in halides, and a like calculation of neutral oxygen vacancies was 0.8 eV off. All those tests but the oxygen vacancies' had VASP's energies for the supercells, and not our DFT code's. The cells weren't relaxed again in our DFT code, which would usually change the energies only slightly."}, "notes": ["Charges from +1 to −1 were calculated, in a supercell of 114 atoms whose images lie 10.9 Å apart. There, at one mean-value k-point, away from Γ, VASP relaxed twelve defect structures with PBEsol, and then, with r²SCAN, the best at each charge that the defect held. A relaxation stops, often at its first step in the second functional, once it is predicted to gain under 4 meV more in the first or 8 meV in the second, and that gain is counted. One that runs out of steps may have up to 50 meV left. The size correction (after Kumagai and Oba) uses a static permittivity of 8.8 to 12.8 by axis. Of three sites it is on the one that is lowest at a charge of +1, by 0.88 and 1.10 eV in PBEsol. Its other charges were started only there, and on another site its levels may differ. Of the eleven sites that O has, only three were calculated.", "The remaining notes are on the crystal's structure and ground state.", "The gap in r²SCAN is typically 20 to 30% too narrow, by our tests."], "caution": "Some of these results are doubtful; see the notes after them.", "structure": {"cell": {"a": 6.96, "b": 6.981, "c": 11.019, "alpha": 85.45, "beta": 84.47, "gamma": 77.53}, "sites": [["Ca", "2i", 0.0032, 0.0325, 0.2431], ["Ca", "2i", 0.0747, 0.4506, 0.7536], ["Ca", "2i", 0.2887, 0.7009, 0.0044], ["Ca", "2i", 0.318, 0.6743, 0.4931], ["Ca", "2i", 0.4596, 0.0947, 0.7681], ["Ge", "2i", 0.1939, 0.1828, 0.4636], ["Ge", "2i", 0.2059, 0.2142, 0.0159], ["Ge", "2i", 0.4542, 0.4263, 0.2675], ["O", "2i", 0.0107, 0.6859, 0.8946], ["O", "2i", 0.0251, 0.7118, 0.6051], ["O", "2i", 0.1319, 0.1533, 0.8766], ["O", "2i", 0.1645, 0.1579, 0.621], ["O", "2i", 0.248, 0.5779, 0.2117], ["O", "2i", 0.2834, 0.9664, 0.3873], ["O", "2i", 0.2924, 0.9941, 0.1025], ["O", "2i", 0.3658, 0.3414, 0.4237], ["O", "2i", 0.3742, 0.3612, 0.9633], ["O", "2i", 0.3991, 0.7788, 0.7956], ["O", "2i", 0.4085, 0.4274, 0.6696]], "relaxed_in": "r²SCAN", "starting_structure": "a measured one from the Crystallography Open Database"}, "values": {"host_band_gap_eV": 5.19, "stable_charges": [1], "further_charges_may_be_stable": true, "transition_levels": [], "formation_energy_with_fermi_level_at_valence_band_top_eV": {"+1": -1.85}, "formation_energy_with_fermi_level_in_mid_gap_eV": 0.74, "growth_for_these_energies": {"favours_the_defect": "most", "chemical_potentials_from_elements_at_0_K_eV": {"Cl": -2.07, "O": -2.87}, "in_equilibrium_with": ["the phases into which the crystal would decompose, in its place", "elemental Ge", "solid Ca₂GeO₄ from the Materials Project", "solid CaCl₂ from the Materials Project"]}}, "ground_state": {"method": "r²SCAN", "program": "our DFT code", "energy_above_hull_meV_per_atom": 10, "magnetic_order": "none"}, "notes_on_the_results": {"notes": ["Aligned by the mean electrostatic potential, HSE06's valence-band top lies 0.76 eV below r²SCAN's, and its conduction-band bottom 0.31 eV above r²SCAN's, whose gap is 4.11 eV with the supercell's settings. Unless it is said below, a deep level stays put while those edges move, so its depth changes by that edge's shift.", "The formation energies and levels are from single points in our DFT code with r²SCAN, at the same k-point, on the structures that VASP relaxed: the perfect cell's and the defect's at charges of +1, 0 and −1, and also as the trapped electron distorts it. The elements' energies are our DFT code's too, as the chemical potentials are. The structures, the spins, the orbitals that decide which states count and the relaxation that follows a capture are VASP's. So are r²SCAN's own gap and band edges above.", "At a charge of +1, it has 1 Ge at 2.62 Å, 4 Ca at 2.64 to 3.44 Å and 4 O at 2.94 to 3.16 Å, where O had 1 Ge at 1.76 Å, 3 Ca at 2.29 to 2.40 Å and 4 O at 2.72 to 3.09 Å, and lies 0.3 Å off the site, and one Ge atom has moved 1.0 Å away from the defect's site. At a charge of −1, it has 1 Ge at 2.53 Å, 3 Ca at 2.62 to 2.72 Å and 1 O at 3.06 Å, where O had 1 Ge at 1.76 Å, 3 Ca at 2.29 to 2.40 Å and 1 O at 2.87 Å, and one O atom has moved 1.0 Å away from the defect's site.", "These energies put the crystal 10 meV per atom above its competing phases of other formulas, which is within the functional's error, so it is taken as level with them, which narrows the chemical potentials' range or fixes them.", "The following capture's numbers are only for information, and aren't settled, since the energy of one of its two charges isn't. At a charge of 0 the defect can capture a hole from the valence-band top, which frees 4.22 eV. The atoms then move, by 4.8 amu^½ Å in mass-weighted distance, and give 2.11 eV to phonons, so the emission peaks at 2.11 eV. Of that relaxation, 0.41 eV is the correction for the cell's size, mostly for the ions' polarisation beyond it. The motion and its forces are only those within the cell. By the forces that set off that motion, the phonons' mean energy is 49 meV, and so the Huang–Rhys factor is 43. That makes the band 0.76 eV wide at half its height in the cold, and 0.88 eV at 300 K. The two states' parabolas cross 0.53 eV up, which is the classical barrier to capture without light. Any error in HSE06's gap passes into these energies. This capture is at the level (+1/0), 4.22 eV above the valence-band top and 0.97 eV below the conduction-band bottom. That isn't among the levels above, since the state at a charge of 0 misses being stable by 0.15 eV where it comes nearest. In that state the electron traps itself. 36% of its orbital is on one Ge, with 33% in all on two O nearby. The Ge's 4 bonds to O, of 1.75 to 1.97 Å, lengthen by between 0.03 and 0.31 Å, and its bond to Cl, of 2.62 Å, lengthens by 0.02 Å. The Ge moves 0.19 Å relative to those neighbours. A bond forms between one Ge and one O, which close from 2.75 to 1.91 Å.", "At a charge of −1, but for the move of the conduction-band bottom to HSE06's, electrons are bound hardly more deeply than in the perfect crystal, if at all, and may lie on the host. So that charge isn't counted. Whether a charge more negative than +1 is stable isn't known, since that turns on an energy that this method can't give.", "These numbers aren't settled, and are only for information. With the Fermi level at the valence-band top, the formation energy came out at 2.37 eV at a charge of 0 and 6.29 eV at −1. Counted from the valence-band top, the runs put the level (+1/−1) at 4.07 eV.", "Cl₂ and O₂ are taken as no richer than at 1000 K and 1 bar, and all else is at 0 K. With the Fermi level less than 1.85 eV above the valence-band top its energy is below zero, so it would form until it had pushed the Fermi level back. The supercell's shape and volume were held, and the strain around this Cl reaches its images, so the formation energies may be too high or too low.", "Only the nearest neighbours are listed, so longer bonds may be left out. HSE06 often makes so wide a gap too narrow, by a few tenths of an eV or, in the widest, by over 2 eV, so levels may lie further from one edge or both than is given, and one just inside the true gap may be missed. The edges' error also passes into the formation energies of charged states, and of those with a shallow or localised carrier."]}, "run_times": {"this_property": ["Our DFT code, r²SCAN single point (38 atoms, 18 k-points): 9 s on 16 vCPUs (AMD EPYC).", "Our DFT code, r²SCAN single point, 5 runs (114 atoms, 1 k-point): from 64 s to 3.9 min (both of those: charged cell) on 4 vCPUs (Intel Xeon), summing to 10 min.", "Our DFT code, HSE06 single point with band energies (38 atoms, 12 k-points, bands at 2 k-points): 4.3 min on 16 vCPUs (AMD EPYC).", "Our DFT code, r²SCAN single point with band energies (38 atoms, 48 k-points, bands at 4 k-points): 20 s on 16 vCPUs (AMD EPYC).", "Our DFT code, r²SCAN single point with band energies (38 atoms, 48 k-points, bands at 13 k-points): 2.5 min on 4 vCPUs (Intel Xeon).", "Our DFT code, r²SCAN DFPT Γ-point phonons, permittivity and Born charges with their ground state (38 atoms, 18 k-points, further k-points of its own for the field's response): 2.5 min on 16 vCPUs (AMD EPYC).", "pydefect, finite-size charge corrections, 15 runs: 2 to 9 s each on 4 vCPUs, summing to 44 s.", "Its runs, timed or not, include those on the perfect crystal, and any on an element, but not those behind its hull of competing phases."]}}